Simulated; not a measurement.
{"formula": "CaHfIrO6", "space_group": "P-31c", "property": "magnetocrystalline anisotropy and orbital moments", "method": {"name": "r²SCAN with spin–orbit coupling, in the projected form, by second variation", "program": "dft", "known_error": "Our tests hardly cover such a crystal, and so don't give its error. r²SCAN has no unique form for spins that can tilt. On 60 random magnets with small cells, in the DFT code but with older PAW data and coarser k-meshes, the spin–orbit part in its multicollinear form, which we trust less, differed from the projected form's by a median of 21%, and had the other sign for 6. In the projected form, second variation came within 10% of self-consistent runs for 56 of the 58 of those that had both."}, "notes": ["These values belong to the calculated collinear order, which may well not be the real one, and another order would have others.", "With so heavy an element, second variation can be a third off a self-consistent result.", "With 4d and 5d ions we have set three insulators against measurements, whose sizes are uncertain by a factor of two or three. For SrRu₂O₆ and NaOsO₃ r²SCAN gave the measured easy axis, but a smaller size, by up to about five times, or fifteen with canting left out. For (NH₄)₂ReF₆, with rubidium standing in for its ammonium, it gave about twice the size that a powder's susceptibility suggests, and the other sign.", "The anisotropy is for 0 K, and includes the dipolar energy. We haven't tested the orbital moments against measurements.", "The remaining notes are on the crystal's structure and ground state.", "With spin–orbit coupling a gap in r²SCAN is usually too narrow, so it needn't be nearer the real one than the gap without.", "The magnetic orders were compared without spin–orbit coupling, which is strong on Ir, and can change which is lowest.", "r²SCAN can choose the wrong magnetic order, or give one to a crystal that really has none."], "caution": "The crystal's structure or ground state is in some doubt; see the notes after the results.", "values": {"anisotropy_constant_MJ_per_m3": 10.4, "anisotropy_energy_meV_per_magnetic_atom": 7.8, "easy_axis": "[0.16 0 1]", "hard_axis": "[1 0 −0.05]", "direction_is_clear_of_the_known_error": null, "orbital_moments_μB": {"spins along [0.16 0 1]": {"Ir": -0.029, "O": 0.011}, "spins along [120]": {"Ir": -0.019, "O": 0.012}}}, "structure": {"cell": {"a": 5.295, "c": 9.89}, "sites": [["Ca", "2b", 0, 0, 0], ["Hf", "2c", "1/3", "2/3", 0.25], ["Ir", "2d", "2/3", "1/3", 0.25], ["O", "12i", 0.0209, 0.3739, 0.6412]], "relaxed_in": "r²SCAN", "starting_structure": "a calculated one from the Alexandria database"}, "ground_state": {"method": "r²SCAN", "program": "dft", "energy_above_hull_meV_per_atom": 69, "magnetic_order": "antiferromagnetic", "kind_of_order_is_decided_in_this_method": null}, "notes_on_the_results": {"notes": ["In the calculated order, spins are opposed in 2/3 of the Ir–Ir pairs at 5.29 Å and in 2/3 at 5.81 Å. The real crystal's pattern can be another.", "These values may be far off, even in sign, since it is an insulator whose Ir has a d orbital of the minority spin that is 51% full.", "Spin–orbit coupling is added to the collinear state by second variation. In r²SCAN the spin moments within atomic spheres are Ir ±1.16, O ±0.17 μB. Without spin–orbit coupling, and on a rough k-mesh, the gap is about 0.9 eV.", "The easiest direction comes out as [0.16 0 1]. Spins along [120] cost 7.81 meV per magnetic atom more, and along [1 0 −0.05], the hardest, 8.44. The barrier between the first two is K = 10.43 MJ/m³, to within about 0.06 from the k-points and their smearing. The order has less symmetry than the crystal, and this is for the domain whose spins are reversed by the shortest step along [110] and kept by that along a.", "In meV per magnetic atom, the energy along [120] less that along [0.16 0 1] is made of +7.81 from spin–orbit coupling in second variation and +0.01 from the dipolar fields between the atoms (without a sample's shape). Half the change in each element's spin–orbit energy is Ca −0.01, Hf +1.40, Ir +5.22, O +0.11. That splits what two elements cause together equally between them, and would add up to the first part if second order were exact.", "Orbital moments are means over a site's atoms, projected on orthogonalised (Löwdin) atomic orbitals, in second variation, and positive where parallel to the atom's spin.", "The dipolar part is summed over the spin density of the run without spin–orbit coupling. It leaves out each atom's field on itself, taking an atom to be all the points that lie nearest to it.", "In its projected form, r²SCAN sees the spin density only along the direction that is being tested, so a tilt of the spins away from that direction has no exchange field.", "The finest k-mesh has 360 points, with a smearing of 0.05 eV. The directions are compared by their free energies at that smearing. The PAW data and the cutoff, of 627 eV, are the defaults of the DFT code.", "The remaining notes are on the crystal's structure and ground state.", "The magnetic order is undecided, since the states that were compared may fill their orbitals differently.", "The ground state's band edges weren't searched for again with spin–orbit coupling, so its gap with that may be too wide.", "Without a U, the gap in r²SCAN of a compound with moments on an open d shell can be several times too narrow.", "Whether the kind of magnetic order is decided isn't given."]}, "run_times": {"this_property": ["r²SCAN single point (36 atoms, 45 k-points, spin-polarised): 43 s on 8 vCPUs (Intel Xeon).", "NumPy and SciPy, dipolar sum over the spin density: 28 s on 8 vCPUs (Intel Xeon).", "r²SCAN single point with force-theorem magnetic anisotropy, continued from the converged state (36 atoms, 45 k-points, 360-point k-mesh for the non-self-consistent bands, spin-polarised): 15 min on 8 vCPUs (Intel Xeon).", "Together these used 2.2 vCPU-hours."]}}